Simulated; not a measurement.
{"conductor": "Rh (fcc)", "boundary": "Σ7 (321)[-111] symmetric tilt boundary", "disorientation_deg": 38.2, "guest": "P", "series": ["The resistance that guests add to the Σ7 (321)[-111] symmetric tilt boundary of Rh (fcc)", "The resistance that P adds to conductors' grain boundaries"], "method": "Landauer transmission at zero bias between two semi-infinite perfect crystals, from plane-wave PAW DFT in our DFT code, in r²SCAN, PBEsol and LAK (the meta-GGA of Lebeda, Aschebrock and Kümmel), all on one structure. The junction's potential comes from a slab of 97 atoms, with about 15 Å or more of each crystal, k-points that span 38 Å or more, a Gaussian smearing of 0.1 eV and no search for lower electronic states. Each crystal's potential comes from a bulk run of its own. The plane waves fade out smoothly around 450 eV in r²SCAN, 360 eV in PBEsol and 570 eV in LAK. The conductance per area, G, is averaged over the electrons' energies at 300 K, with the atoms at rest, and is summed over 448 inequivalent k-points in r²SCAN, which the program refined. With G₁ and G₂ the perfect crystals' ballistic conductances, the specific resistance is 1/G − (1/G₁ + 1/G₂)/2, a formula that takes the arriving electrons' directions to be randomised. 1 fΩ m² is 10⁻¹⁵ Ω m². Those sizes and methods are of the cell with 3.7 guests per nm². The clean boundary has the same cutoffs, in its own repeat.", "structure_found_by": "The clean boundary is flat, ordered and at 0 K. 1,778 trials on interatomic potentials, ranked by the learned potential PET-MAD, proposed its forms. r²SCAN relaxed the best in a periodic bicrystal, whose boundaries are about 12 Å apart, and this is the lowest that ended soundly, or the simplest that ties with it. It was then set between two perfect crystals at r²SCAN's lattice, which were held at the offset of that bicrystal's grains, and r²SCAN relaxed the 19 Å between them again, in a slab with about 7 Å or more of each. At 1.23 guests per nm², a learned potential proposed the guest's sites, r²SCAN relaxed 7 of them, and the lowest sound one was taken. Each denser cell starts from that site in a smaller repeat, with no new search, so it needn't be the lowest form at its coverage, and whether it would form wasn't calculated. Every cell was relaxed as a bicrystal with guests at one of its two boundaries, whose grains could part and slide, and then between perfect crystals as the clean one was. The guests are an ordered array, and not a random one. The dilute guest had no moment over 0.1 μB, so no cell has spin.", "tests": "On 15 ordered grain boundaries in 11 conductors, 25 Å of each crystal in the slab changed the resistance by at most 0.5%. Relaxing a region about 10 Å thicker around each of those boundaries changed its resistance by at most 2%. As a second code, SIESTA with TBtrans repeated 200 of our smaller ordered boundaries in PBEsol, on the same structures and by the same formula. Of those, 95 had a guest, and 183 were drawn at random. It gave no result on 2 more. Our DFT code's whole resistance differed from SIESTA's by a median 1.3%, and by at most 20%. In seven null tests, in which the guest was the host's own atom in a shaken supercell, the resistance came within 1.5% of the clean boundary's, and our margin for a real change is twice that. Without the refined run, what the guests add in the main method moved by a median 0.2% of the clean boundary's resistance, and by at most 3%, in 51 cells of 19 cases. A null test at copper's coherent twin was then 3.6% off, so without that run the margin is 7% at a boundary that reflects under a tenth.", "lab_check": "We found no usable measurement of what a known amount of an impurity adds to a boundary's resistance. On elemental metals' clean boundaries this method missed its lab check, as in earlier studies, since real polycrystals resisted up to several times as much.", "the_dilute_site": {"about": "In r²SCAN, PBEsol and RPBE, on r²SCAN's structures, scaled to each method's lattice, at a fixed length and at 0 K. A negative energy favours the boundary over the guest's lowest site in the bulk. In 20 tests, twice the area moved such an energy by about 0.04 eV on average (3 to 6% of the mean size), and by 0.2 eV at most. The lab check above isn't of these energies.", "sort": "an added atom", "distance_from_the_boundary's_plane_A": 0.49, "segregation_energy_eV": {"r²SCAN": -1.68, "PBEsol": -1.66, "RPBE": -1.65}}, "by_coverage": [{"guests_per_nm2": 1.23, "guests'_spacing_along_their_rows_and_between_those_A": [8.5, 9.6], "doubts": ["Some of these results are doubtful; see the notes after them."], "results": {"r²SCAN": {"specific_resistance_fOhm_m2": 0.485, "conductance_per_fOhm_m2": 1.089, "perfect_crystal's_ballistic_conductance_per_fOhm_m2": 2.31, "percent_of_channels_reflected": 52.9, "program's_estimate_of_the_k_sum's_error_in_the_conductance_percent": 0.9}, "PBEsol": {"specific_resistance_fOhm_m2": 0.487, "conductance_per_fOhm_m2": 1.084, "perfect_crystal's_ballistic_conductance_per_fOhm_m2": 2.29, "percent_of_channels_reflected": 52.8, "program's_estimate_of_the_k_sum's_error_in_the_conductance_percent": 0.9}, "LAK": {"specific_resistance_fOhm_m2": 0.479, "conductance_per_fOhm_m2": 1.101, "perfect_crystal's_ballistic_conductance_per_fOhm_m2": 2.33, "percent_of_channels_reflected": 52.7, "program's_estimate_of_the_k_sum's_error_in_the_conductance_percent": 0.9}}, "clean_boundary's_specific_resistance_fOhm_m2": {"r²SCAN": 0.503, "PBEsol": 0.507, "LAK": 0.495}, "added_resistance_fOhm_m2": {"r²SCAN": -0.018, "PBEsol": -0.02, "LAK": -0.016}, "added_as_percent_of_the_clean": {"r²SCAN": -4, "PBEsol": -4, "LAK": -3}, "agreement": "All 3 methods with a value have it lower the resistance, by 3% to 4%.", "in_r²SCAN": {"guest's_neighbours_within_1.25_times_its_shortest_bonds_A": {"Rh": [2.25, 2.26, 2.29, 2.32, 2.33, 2.33, 2.54, 2.62, 2.67]}, "widening_over_the_clean_boundary_A": 0.12, "grains'_slide_from_the_start_A": 0.05, "largest_change_in_a_distance_under_3.5_A_from_the_start_A": 0.05, "guest's_Bader_charge_e": 0.14}, "notes_on_the_results": {"doubts": ["In r²SCAN and PBEsol and LAK this cell or the clean one lacks the second, refined self-consistent run, so their difference is less sure."]}}, {"guests_per_nm2": 3.7, "guests'_spacing_along_their_rows_and_between_those_A": [4.7, 5.8], "doubts": ["Some of these results are doubtful; see the notes after them."], "results": {"r²SCAN": {"specific_resistance_fOhm_m2": 0.493, "conductance_per_fOhm_m2": 1.08, "perfect_crystal's_ballistic_conductance_per_fOhm_m2": 2.31, "percent_of_channels_reflected": 53.3, "program's_estimate_of_the_k_sum's_error_in_the_conductance_percent": 0.9}, "PBEsol": {"specific_resistance_fOhm_m2": 0.496, "conductance_per_fOhm_m2": 1.073, "perfect_crystal's_ballistic_conductance_per_fOhm_m2": 2.3, "percent_of_channels_reflected": 53.2, "program's_estimate_of_the_k_sum's_error_in_the_conductance_percent": 0.9}, "LAK": {"specific_resistance_fOhm_m2": 0.492, "conductance_per_fOhm_m2": 1.085, "perfect_crystal's_ballistic_conductance_per_fOhm_m2": 2.33, "percent_of_channels_reflected": 53.4, "program's_estimate_of_the_k_sum's_error_in_the_conductance_percent": 0.8}}, "clean_boundary's_specific_resistance_fOhm_m2": {"r²SCAN": 0.503, "PBEsol": 0.507, "LAK": 0.495}, "added_resistance_fOhm_m2": {"r²SCAN": -0.01, "PBEsol": -0.011, "LAK": -0.002}, "added_as_percent_of_the_clean": {"r²SCAN": -2, "PBEsol": -2, "LAK": 0}, "agreement": "The change is within our margin of 3% in every method.", "in_r²SCAN": {"guest's_neighbours_within_1.25_times_its_shortest_bonds_A": {"Rh": [2.29, 2.31, 2.31, 2.34, 2.35, 2.41, 2.51, 2.57, 2.69]}, "widening_over_the_clean_boundary_A": 0.35, "grains'_slide_from_the_start_A": 0.22, "largest_change_in_a_distance_under_3.5_A_from_the_start_A": 0.32, "guest's_Bader_charge_e": 0.09}, "notes_on_the_results": {"doubts": ["In r²SCAN and PBEsol and LAK this cell or the clean one lacks the second, refined self-consistent run, so their difference is less sure."]}}], "the_boundary": {"about": "In r²SCAN, for the clean boundary in the periodic bicrystal. A bond joins atoms within 3.24 Å. An atom is disturbed if its neighbours lie, as a root mean square, over a tenth of the shortest bond from their places in either grain.", "lattice_constants_A": [3.801, 3.801, 3.801], "energy_J_m2": 1.349, "excess_volume_A3_per_A2": 0.25, "repeat's_area_A2": 27.0, "the_boundary's_plane_is": "a glide plane", "disturbed_atoms_per_nm2": 37.0, "net_bonds_missing_per_nm2": 22.2, "shortest_distances_A": {"bicrystal": {"Rh–Rh": 2.48}, "bulk": {"Rh–Rh": 2.69}}}, "structure_at_3.7_guests_per_nm2": {"guest's_place_among_the_atoms_between_counted_from_0": 18, "repeat_in_the_plane_A": [[4.3886, 4.1051, 0.0], [-2.1943, 4.1051, 0.0]], "lower_crystal": {"fills_the_heights_below_A": 3.165, "vectors_A": [[-2.1943, 4.1051, 0.0], [-4.3886, -4.1051, 0.0], [0.0, -2.639, 0.5079]], "atoms_A": [["Rh", 0.548, 3.375, 5.959]]}, "atoms_between_A": [["Rh", 0.543, 4.259, 3.414], ["Rh", 0.54, 1.616, 3.927], ["Rh", -1.65, 3.091, 4.443], ["Rh", 2.736, 4.556, 4.933], ["Rh", 0.538, 6.015, 5.447], ["Rh", 0.543, 3.38, 5.954], ["Rh", 0.548, 0.737, 6.473], ["Rh", 2.737, 6.314, 6.982], ["Rh", 2.737, 3.677, 7.443], ["Rh", 0.55, 5.126, 7.993], ["Rh", 0.548, 2.491, 8.496], ["Rh", -1.632, 3.962, 9.016], ["Rh", 2.76, 5.409, 9.495], ["Rh", 2.714, 2.799, 9.969], ["Rh", 0.545, 4.261, 10.649], ["Rh", 0.525, 1.643, 11.111], ["Rh", 2.666, 7.062, 11.533], ["Rh", 2.813, 4.537, 12.091], ["P", 0.61, 6.077, 12.12], ["Rh", -0.734, 4.428, 13.243], ["Rh", 1.397, 2.966, 13.658], ["Rh", 1.542, 5.647, 14.166], ["Rh", 3.666, 4.195, 14.683], ["Rh", -0.74, 2.704, 15.211], ["Rh", -0.752, 5.333, 15.73], ["Rh", 1.449, 3.869, 16.216], ["Rh", 1.437, 6.516, 16.714], ["Rh", 3.641, 5.048, 17.233], ["Rh", -0.749, 3.588, 17.743], ["Rh", 1.45, 2.129, 18.248], ["Rh", 1.451, 4.77, 18.746], ["Rh", 1.443, 7.403, 19.271], ["Rh", -0.751, 1.831, 19.766], ["Rh", -0.753, 4.469, 20.268], ["Rh", 1.442, 3.005, 20.783], ["Rh", 1.439, 5.64, 21.287], ["Rh", 3.638, 4.177, 21.804]], "upper_crystal": {"fills_the_heights_above_A": 22.052, "vectors_A": [[2.1943, -4.1051, 0.0], [4.3886, 4.1051, 0.0], [0.0, 2.639, 0.5079]], "atoms_A": [["Rh", 1.445, 7.398, 19.259]]}}, "run_times": ["r²SCAN relaxation between two leads, in our DFT code (64 atoms): 12 s on one H200.", "r²SCAN relaxation of a bicrystal and its third vector, in our DFT code (145 atoms): 16 s on one H100.", "r²SCAN relaxation of a bicrystal and its third vector, in our DFT code (144 atoms): 113 s on 32 vCPUs (Intel Xeon).", "r²SCAN relaxation between two leads, in our DFT code, 2 runs (65 to 193 atoms): 11 to 26 s each on one H100.", "r²SCAN transmission in our DFT code, 3 runs (96 to 289 atoms): 62 to 355 s each on one H100.", "PBEsol transmission in our DFT code, 2 runs (97 to 289 atoms): 76 to 343 s each on one H100.", "LAK transmission in our DFT code (289 atoms): 479 s on one H100.", "PBEsol transmission in our DFT code (96 atoms): 1,004 s on 32 vCPUs (Intel Xeon).", "LAK transmission in our DFT code, 2 runs (96 to 97 atoms): 832 to 1,734 s each on 32 vCPUs (AMD EPYC 9755, Intel Xeon).", "r²SCAN relaxation of a bicrystal and its third vector, in our DFT code, 2 runs (48 to 49 atoms): 108 to 128 s each on 16 vCPUs (AMD EPYC, Intel Xeon)."]}